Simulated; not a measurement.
{"formula": "TaW", "space_group": "Cm", "property": "optical response and colour of a metal", "method": {"name": "r²SCAN", "program": "dft", "known_error": "In our tests on 21 metals, its reflectance near 633 nm missed the measured one by 4 percentage points in the median, but by 19 to 28 in copper, TiN and AuAl₂, and in an earlier test by 38 in VN."}, "notes": ["The spectrum is that of independent particles, without local fields or spin–orbit coupling. The free electrons' damping isn't calculated, but taken as 0.1 eV. The transitions between bands are smeared by 0.1 eV, and their lifetimes, which would smooth peaks and dips, are left out.", "A reflectance is a flat surface's at normal incidence, and the colour is that of its mirror reflection in daylight. They and ε are means over polarisations. The film is free-standing and has that mean ε, and the sunlight is AM1.5G. The sphere is far smaller than the wavelength, and a value for a range is a mean over photon energy.", "The lowest plasmon is taken as the first energy at which ε₁ rises through zero with an ε₂ under 2, or under 5 if that zero is sharp. The strongest peak of energy loss can lie far higher. Over 8 eV ε₁ often grazes zero, so the plasmon can be many eV wide, and another zero could have counted. Its energy hasn't been tested against measurement."], "values": {"unscreened_plasma_energy_of_free_electrons_eV": 6.57, "least_unscreened_plasma_energy_over_polarisations_eV": 5.48, "polarisation_of_plasmon_and_onset": "in the direction in which the crystal conducts best", "lowest_plasmon_eV": 22.76, "interband_onset_eV": null, "reflectance_percent": {"450 nm": 51, "550 nm": 53, "633 nm": 55, "650 nm": 55}, "permittivity_at_633_nm": {"ε1": 0.4, "ε2": 22}, "interband_ε2": {"0.5 eV": 49, "0.75 eV": 35, "1 eV": 32, "1.25 eV": 25, "1.5 eV": 21, "2 eV": 21, "3 eV": 19, "5 eV": 18}, "colour_CIELAB": {"L*": 78, "a*": 1, "b*": 2, "C*": 2}, "sunlight_absorbed_by_an_opaque_piece_percent": 37, "daylight_through_a_10_nm_film_percent": 21, "width_of_hyperbolic_range_eV": 0.0, "absorption_of_a_small_sphere_in_water_um2_per_um3": {"400 to 700 nm": 12, "700 to 1350 nm": 5.1}, "mean_interband_ε2_from_800_to_2500_nm": 31}, "structure": {"cell": {"a": 10.266, "b": 3.217, "c": 6.451, "beta": 108.47}, "sites": [["Ta", "2a", 0, 0, 0], ["Ta", "2a", 0.0006, 0, 0.4938], ["Ta", "2a", 0.3249, 0, 0.659], ["W", "2a", 0.3265, 0, 0.1595], ["W", "2a", 0.6661, 0, 0.8334], ["W", "2a", 0.6676, 0, 0.3266]], "relaxed_in": "r²SCAN", "starting_structure": "a calculated one from the Alexandria database"}, "ground_state": {"method": "r²SCAN", "program": "dft", "energy_above_hull_meV_per_atom": 13, "magnetic_order": "none"}, "notes_on_the_results": {"notes": ["The DFT code found the electrons' ground state again for the spectrum, with its own PAW datasets, at the structure that an earlier build had relaxed. Since the spectrum nears the absorption edge of a shell in those datasets' cores, the DFT code then generated new datasets on the fly, with more valence electrons, and repeated the SCF. The spectrum is from those. The spectrum's ε₁ includes, at each photon energy, the part from the empty bands above those that are summed, and from the atoms' cores where their datasets allow that.", "The free electrons' plasma energy is 6.57 eV (7.1 along c, 7.0 along b and 5.5 perpendicular to the bc plane). The plasmon is given for light polarised in the direction in which the crystal conducts best. That polarisation's ε₁ first rises through zero at 1.92 eV, but with an ε₂ of 21 that is too damped to count as a plasmon. The lowest zero that is sharp, or has little loss, is the plasmon at 22.76 eV.", "Up to 8 eV, the mean ε₂ of the transitions between bands has a local peak of 21 at 5.3 eV. For light polarised in the direction in which the crystal conducts best, the ε₂ of the transitions between bands is already over 1 at 0.3 eV, the lowest energy that is looked at, so no onset is given. A clear window, in which it stays under 1 just above the plasmon, is looked for only where the plasmon lies under 5 eV.", "At 633 nm, depending on the polarisation, the reflectance runs from 54 to 56%, a contrast of 2 points.", "The absorption of a small sphere of it in water has no strong, clear peak between 0.5 and 5 eV, but rises to 25 μm² per μm³ by 5 eV. The sphere's plasmon needs ε₁ near −3.5 and a small ε₂.", "From 5.24 eV to 5.35 eV, ε₁ is negative for one polarisation and positive for another, and that is the widest of several such stretches. But to count as hyperbolic it has to be larger in size than ε₂ in both, and no such range is 0.05 eV wide. Within that stretch it comes nearest at 5.29 eV, where ε is −1.3 + 21i along b and 1.1 + 20i at 31° from a.", "The remaining notes are on the crystal's structure and ground state.", "The crystal lies 13 meV per atom above another structure of this formula, one from OQMD in space group Imma."]}, "run_times": {"this_property": ["r²SCAN single point with independent-particle optics (6 atoms, 720 k-points, 62 empty bands, k·p interpolation between the k-points): 7.8 min on 16 vCPUs (Intel Xeon)."]}}